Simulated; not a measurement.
{"formula": "YZr11", "space_group": "P6/mmm", "property": "orbital make-up of the electronic states", "method": {"name": "r²SCAN, with Löwdin's projections of the states", "program": "our DFT code", "known_error": "In our tests on 61 crystals, our DFT code and VASP agreed within 0.05 eV on a centre and 1 point on a share nine times in ten, but another choice of orbitals often changes a share by 10 to 60% of itself, and typically moves a centre by 0.1 eV, or by 0.3 for an early metal's d and 0.7 for a metal's p."}, "notes": ["Our DFT code projects the states on free atoms' orbitals, made orthogonal by Löwdin's method, and our own script averages over energy, so counts and shares are approximate.", "A shell's centre is the mean energy of the middle 80% of its filled states, over all its element's atoms, and its marks are the means around their 10% and 90% points. Its count includes its share of the bonds, so a formally empty shell has one too.", "Energies are from the Fermi level, and states are counted down to −17 eV. A shell may have gaps between its marks, so its centre is a mean and needn't be a level. Weight in a distant band can pull a mark far out, and the centre too.", "Densities of states are of both spins, and are converged to about 5%, except beside narrow peaks and in dips. Those at the Fermi level are averaged over about 0.1 eV, so beside a steep edge they take in its tail.", "The rest of the states lies in shells that aren't named, such as most elements' outer s, or in no orbital, as between the atoms. Most metals' empty p shells aren't projected on, so their neighbours' counts and shares take in part of that weight.", "The d shell of Y is wide enough to take in part of the neighbours' states, so its weight in the filled states and at the Fermi level can be too high."], "structure": {"cell": {"a": 10.228, "c": 3.188}, "sites": [["Y", "1a", 0, 0, 0], ["Zr", "2c", "1/3", "2/3", 0], ["Zr", "3f", 0.5, 0, 0], ["Zr", "6m", 0.176, 0.352, 0.5]], "relaxed_in": "r²SCAN", "starting_structure": "a calculated one from the Alexandria database"}, "values": {"filled_shells": {"Y 4d": {"electrons_per_atom": 2.1, "centre_eV": -1.17, "lower_mark_eV": -2.6, "upper_mark_eV": -0.3}, "Zr 4d": {"electrons_per_atom": 3.1, "centre_eV": -1.41, "lower_mark_eV": -2.6, "upper_mark_eV": -0.3}}, "states_at_the_fermi_level_per_eV_per_atom": 1.02, "mean_states_per_eV_per_atom_in_ranges_from_the_fermi_level": {"−1.5 to 0 eV": 1.19, "−0.3 to 0 eV": 1.03, "0 to 0.3 eV": 1.1, "0 to 1.5 eV": 1.38}, "shares_at_the_fermi_level_percent": {"Zr 4d": 82, "Y 4d": 5, "the rest": 12}, "states_at_the_fermi_level_per_eV_per_atom_of_its_element": {"Y 4d": 0.64, "Zr 4d": 0.91}}, "ground_state": {"method": "r²SCAN", "program": "our DFT code", "energy_above_hull_meV_per_atom": 66, "magnetic_order": "none"}, "notes_on_the_results": {"notes": ["Within 1.5 eV of the Fermi level the density of states, per eV and atom and averaged over about 0.1 eV, is highest (1.67) at the upper end of that range. Within 1.5 eV of the Fermi level it is lowest (0.96) at −0.10 eV."]}, "run_times": {"this_property": ["Our DFT code, r²SCAN single point with density of states (12 atoms, 176 k-points, 1,344-point k-mesh for the density of states): 21 s on 16 vCPUs (AMD EPYC)."]}}